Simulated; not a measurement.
{"formula": "Cs2AmCl8", "space_group": "C2/m", "property": "effective masses", "method": {"name": "r²SCAN+rVV10 without spin–orbit coupling or phonons, as the bare bands' conductivity masses, averaged over each edge's carriers at 300 K", "program": "The DFT code and BoltzTraP2 26.3.1", "known_error": "We have no test on magnets or on bands as narrow as its electrons', whose masses depend strongly on the functional, and whose real carriers often hop as small polarons."}, "notes": ["A carrier's mass is the harmonic mean over directions.", "The distance to the next band is the least at one k-point, among the states within 0.1 eV of the edge.", "The masses are averaged over magnetic domains.", "The moments are held in their order, which a real crystal may have lost at 300 K. Another order, even of nearly the same energy, can halve or double a heavy mass.", "Values are capped at 50 mₑ. A heavier mass is only rough, and the interpolation's noise can make it far too light.", "In reality an actinide's 5f bands are much changed by spin–orbit coupling and by correlation, which are left out, so the figures for any edge that is made of them are only a rough guide.", "The remaining notes are on the crystal's structure and ground state.", "Nearly all the compounds of Am from which the hull is built are copies of like elements' compounds, so a missing competing phase is likelier than usual.", "A partly filled 5f shell has several states in r²SCAN, and a calculation can end in one that is up to 0.1 eV per atom above the lowest, with another gap and another ranking of the magnetic orders. In our tests against measurement, r²SCAN bound trivalent americium too weakly, by about 0.8 eV for each Am atom, and tetravalent by 0.4. So it can make americium divalent where it really isn't.", "r²SCAN puts the filled 5f levels of americium too high and the empty ones too low, so the real gap may be much wider than r²SCAN's, as it was by 1.5 to 2 eV in our tests of three dioxides.", "r²SCAN+rVV10 can choose the wrong magnetic order, or give one to a crystal that really has none."], "caution": "Some of these results are doubtful; see the notes after them.", "structure": {"cell": {"a": 12.962, "b": 7.12, "c": 8.825, "beta": 114.09}, "sites": [["Cs", "4i", 0.2677, 0, 0.7367], ["Am", "2a", 0, 0, 0], ["Cl", "4i", 0.1707, 0, 0.3018], ["Cl", "4i", 0.4137, 0, 0.4537], ["Cl", "8j", 0.091, 0.2535, 0.8898]], "relaxed_in": "r²SCAN+rVV10", "starting_structure": "a guess, made by putting other elements into another crystal's structure, with its cell estimated from like compounds, by learned potentials and a fit to DFT's volumes"}, "values": {"electron_mass_mₑ": 24, "electron_masses_by_direction_mₑ": {"at 17° from the normal to the bc plane": 8.8, "along b": "over 50", "at 17° from c": "over 50"}, "electron_density_of_states_mass_mₑ": 14, "effective_density_of_conduction_states_at_300_K_per_cm3": 1.3e+21, "distance_to_the_next_conduction_band_of_its_spin_eV": 0.0, "hole_mass_mₑ": 2.6, "hole_masses_by_direction_mₑ": {"at 19° from the normal to the bc plane": 0.88, "at 19° from c": "over 50", "along b": "over 50"}, "hole_density_of_states_mass_mₑ": 6.7, "effective_density_of_valence_states_at_300_K_per_cm3": 4.4e+20, "distance_to_the_next_valence_band_of_its_spin_eV": 0.19}, "ground_state": {"method": "r²SCAN+rVV10", "program": "dft", "energy_above_hull_meV_per_atom": 36, "magnetic_order": "antiferromagnetic", "kind_of_order_is_decided_in_this_method": false}, "notes_on_the_results": {"notes": ["Electrons: 8.76 mₑ at 17° from the normal to the bc plane, 180 along b and 270 at 17° from c, with a harmonic mean of 24.3. Their density-of-states mass, with all bands and valleys, is 14.0 mₑ. At the edge's own wavevector, the next band of its spin lies 0.06 eV higher. Among the states within 0.1 eV of the edge, that vertical distance falls to zero.", "Holes: 0.88 mₑ at 19° from the normal to the bc plane, 67 at 19° from c and 89 along b, with a harmonic mean of 2.58. Their density-of-states mass, with all bands and valleys, is 6.73 mₑ. At the edge's own wavevector, the next band of its spin lies 0.34 eV lower. Among the states within 0.1 eV of the edge, that vertical distance falls to about 0.19 eV.", "The gap of these bands, 0.90 eV, is well under HSE06's, 2.11, so their edges may be other states than the real ones, or have other shapes.", "The magnetic cell is twice as large as the crystal's primitive cell. That folds the bands, so the next band can be the same one, brought from another wavevector.", "The remaining notes are on the crystal's structure and ground state.", "The ground state's moments on americium are the spins alone, without the orbital moments that spin–orbit coupling brings. The real moments on americium, and their order, may be quite different, or they may vanish.", "The magnetic order is undecided, since the lowest states are too close to rank with confidence. The spins lie 7.1 Å or more apart and hardly couple, so they would be paramagnetic at all but the lowest temperatures.", "The gap depends on the order: in r²SCAN+rVV10 and on the same k-points, another state, with a net moment of 5.0 μB per formula unit, has a gap that is 0.08 eV narrower."]}, "run_times": {"this_property": ["r²SCAN+rVV10 single point with band energies, 5 runs (22 atoms, 64 k-points, spin-polarised): from 2.1 min (bands at 37 k-points) to 8.8 min (bands at 271 k-points) on 16 vCPUs (Intel Xeon), summing to 28 min.", "BoltzTraP2, band interpolation and Boltzmann transport (22 atoms, 16 bands, 549 irreducible k-points): 5 s on 4 vCPUs (Intel Xeon).", "Together these used 7.5 vCPU-hours."]}}